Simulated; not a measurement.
{"formula": "Cd7ZnTe8", "space_group": "F-43m", "property": "point defect", "of": {"defect": "Zn on Cd's site", "site": ["Cd", "4a", 0, 0, 0]}, "method": {"name": "HSE06 supercell at one k-point, with the atoms held where r²SCAN+rVV10 left them after a search in PBEsol, and corrected for its size", "program": "VASP 6.6.1, with our DFT code for the band gap and the permittivities, and pydefect 0.10.1 for the correction", "known_error": "This sort of defect wasn't checked systematically, but donors' levels deeper than 0.1 eV were 0.3 eV from measured ones on average, and anion vacancies' 0.5 eV."}, "notes": ["An electron that might trap itself beside it wasn't sought. Only the nearest neighbours are listed, so longer bonds may be left out.", "The remaining notes are on the crystal's structure and ground state.", "Without spin–orbit coupling, a narrow gap in r²SCAN+rVV10 of a compound of Sb, Te, Hg or Tl can be too wide as well as too narrow.", "With spin–orbit coupling a gap in r²SCAN+rVV10 is usually too narrow, so it needn't be nearer the real one than the gap without."], "caution": "The crystal's structure or ground state is in some doubt; see the notes after the results.", "structure": {"cell": {"a": 12.924}, "sites": [["Cd", "4a", 0, 0, 0], ["Cd", "24g", 0.0015, 0.25, 0.25], ["Zn", "4b", 0.5, 0.5, 0.5], ["Te", "16e", 0.3804, 0.3804, 0.3804], ["Te", "16e", 0.8749, 0.8749, 0.8749]], "relaxed_in": "r²SCAN+rVV10", "starting_structure": "an ordered model of a disordered alloy, made by putting other elements into a structure from the Materials Project or the Crystallography Open Database and relaxing it with the learned potential PET-OMat"}, "values": {"host_band_gap_eV": 1.61, "stable_charges": [0], "transition_levels": []}, "ground_state": {"method": "r²SCAN+rVV10", "program": "our DFT code", "energy_above_hull_meV_per_atom": 7, "magnetic_order": "none"}, "notes_on_the_results": {"notes": ["Charges from +2 to −2 were calculated, in a supercell of 64 atoms whose images lie 12.9 Å apart. There, at one mean-value k-point, away from Γ, VASP relaxed 16 defect structures with PBEsol, and then, with r²SCAN+rVV10, the best at each charge that the defect held. A relaxation stops, often at its first step in the second functional, once it is predicted to gain under 4 meV more in the first or 8 meV in the second, and that gain is counted. One that runs out of steps may have up to 50 meV left. The size correction (after Kumagai and Oba) uses a static permittivity of 10.5. Of two sites it is on the one that is lowest at a charge of 0, by 0.08 eV in PBEsol. Its other charges were started only there, and on another site its levels may differ.", "VASP then ran HSE06 on one of the defect's structures and on the perfect cell, with the atoms held. Those are the states that were stable in r²SCAN or might become so, and the hybrid hasn't tested any other charge. The valence-band top is the perfect cell's highest level, moved by r²SCAN's step from its k-point to the true top, and the gap of 1.6 eV is HSE06's by our DFT code. These values leave out spin–orbit coupling, which narrows the ground state's gap by 0.26 eV.", "The defect is neutral at every Fermi level, with no level found in the gap. No positive state was found to be stable in the gap. No negative state was found to be stable in the gap.", "Counting from the valence-band top, the study from r²SCAN+rVV10's energies, in the same gap, has no level in the gap.", "At a charge of 0, it has 4 Te at 2.65 Å, where Cd had 4 Te at 2.80 Å.", "The remaining notes are on the crystal's structure and ground state.", "The ground state's band edges weren't searched for again with spin–orbit coupling, so its gap with that may be too wide."]}, "run_times": {"this_property": ["Our DFT code, r²SCAN single point, 2 runs (16 atoms): 9 s (16 k-points) and 15 s (4×4×4 k-mesh) on 4 vCPUs (AMD EPYC).", "Our DFT code, r²SCAN single point with band energies, 3 runs (16 atoms): from 8 s (16 k-points, bands at 2 k-points) to 26 s (16 k-points, bands at 22 k-points) on 4 vCPUs (AMD EPYC), summing to 53 s.", "Our DFT code, HSE06 single point (16 atoms, 3×3×3 k-mesh): 67 s on 16 vCPUs (AMD EPYC).", "Our DFT code, r²SCAN DFPT Γ-point phonons, permittivity and Born charges with their ground state (16 atoms, 4×4×4 k-mesh, 4×4×4 k-mesh for the density and further k-points of its own for the field's response): 3.0 min on 16 vCPUs (AMD EPYC).", "pydefect, finite-size charge corrections, 14 runs: 2 to 3 s each on 4 vCPUs, summing to 31 s.", "Its runs, timed or not, include those on the perfect crystal, and the semilocal search for the defect's structures."]}}